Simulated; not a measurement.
{"step": "CH2OH* → CHOH* + H*", "face": "Mo(110)", "about": "Part of a network of reactions for the thermal atomic layer deposition of Mo on itself. The slab was cut from the crystal at rev-vdW-DF2's lattice (a = 3.149 Å), and is 6.7 Å thick, with its lowest 50% of atoms held. In rev-vdW-DF2's tests of this slab with Cl, CO and an adatom, a finer k-mesh than the energies' moved an energy of adsorption by up to 0.03 eV (1.5%), a wider cell (where the site was the same) by 0.02 eV (0.8%), and more held layers by 0.02 eV (0.9%), where the percentages are of those energies' mean size. ", "method": "Plane-wave PAW DFT in our DFT code. rev-vdW-DF2 made the structures and vibrations, from starts that learned potentials proposed, and r²SCAN+rVV10, optB88-vdW and RPBE are single points on those structures. optB88-vdW is close kin to rev-vdW-DF2, so their agreement shows little, and RPBE has no dispersion, so it binds large fragments too weakly. A star marks what is adsorbed. Each fragment is alone in its cell on a clean face, where a film that grows is crowded and rough. Energies are electronic, with no zero-point energy unless they say so. The slab is Mo64, with its lowest 32 atoms held, in a cell of 1.12 nm² by 22.5 Å, with a dipole correction. Its k-mesh is 2×2 shifted for structures and 3×3 for energies, which are extrapolated from a Gaussian smearing of 0.2 eV. Each energy had a search for lower electronic states. rev-vdW-DF2's also tested for a magnet, and the other methods have spin only where it found one. Wavenumbers are with the slab held still, so by the reduced mass the stretch of a bond to one of its atoms is too low, by up to about half where that atom is much the lighter. Reactants and products are each at their lowest found, and apart, from runs that aren't among those timed here. Atoms count as bonded within 1.22 times the sum of their covalent radii plus 0.1 Å, and hollows of different stacking aren't told apart.", "search": "The learned potential PET-MAD began 18 scans and 40 guesses with the bonds half made, and refined the lowest, which it also tried at 24 other places. Another learned potential climbed from 32 copies of the lowest tops. DFT tried 4 of the lowest paths, and a lower one may exist. Moves between sites and conformers are taken to be faster than the step. One calculator jumped between all these structures, which is the likely cause of any warning on its trajectory's energy.", "known_errors": ["Against 15 barriers of small molecules on Ru, Rh, Ir and NiAl, derived from measurements (three are those of functionals that match molecular beams, one of them RPBE), the mean absolute error was 0.41 eV (46% of the mean size) in rev-vdW-DF2, 0.50 (55%) in r²SCAN+rVV10, 0.35 (39%) in optB88-vdW and 0.16 (18%) in RPBE. On average rev-vdW-DF2 put the 7 from the gas 0.56 eV (77%) too low, the 5 splittings on the surface 0.29 eV (31%) too low and the 3 recombinations 0.28 eV (22%) too high. In rev-vdW-DF2, 29 differences between them of over 0.2 eV (0.87 on average) were 58% off, and 86% had the right sign. So rev-vdW-DF2 missed our pass mark (0.2 eV and 25%, with differences under 50% off and 85% right in sign). RPBE met it. Trends between faces are barely tested. No measured case had a halogen, a precursor or a large ligand, or was on Mo or a silicide.", "A random 162 steps were searched again on PET-MAD alone, about three times as hard and from another seed. In rev-vdW-DF2 its top was over 0.1 eV lower (about 14% of a typical barrier) in 24, and that much higher in 11. Only 10 of the lower ones were converged saddles that lead to the products, and those were at most 0.5 eV lower.", "As a test of the program alone, VASP made r²SCAN+rVV10 single points on the same structures for 1099 steps of smaller fragments without spin. Its barriers differed from our DFT code's by a mean 0.004 eV (0.6% of their mean size), and by at most 0.03."], "outcome": "The top is a saddle that was converged on DFT's forces, with a negative curvature along its mode. DFT relaxations from its two sides gave the structures before and after it. Those could stop at 0.05 eV/Å, so either may be a shelf and no true minimum.", "top_above_the_reactants_eV": {"rev-vdW-DF2": 0.62, "r²SCAN+rVV10": 0.67, "optB88-vdW": 0.66, "RPBE": 0.66, "range": "0.05 eV, 8% of their mean size (0.05 eV without RPBE)"}, "reaction_energy_eV": {"rev-vdW-DF2": -0.22, "r²SCAN+rVV10": -0.25, "optB88-vdW": -0.16, "RPBE": -0.16, "range": "0.09 eV, 46% of their mean size (0.09 eV without RPBE)", "signs": "agree"}, "rates": {"about": "By transition-state theory, at kT/h over the highest in free energy of the top and the two sides, with no tunnelling, diffusion or count of equivalent paths. Where two fragments meet, a constant is per site, and is to be multiplied by both coverages. The adsorbate's atoms vibrate harmonically on a rigid slab, with imaginary modes and those under 50 cm⁻¹ raised to that, which understates the entropy of what is loosely bound.", "°C": [200, 300, 400], "forward": {"rev-vdW-DF2_zero_point_change_to_the_top_eV": -0.13, "rev-vdW-DF2_prefactor_over_the_top_at_300_°C_per_s": "5.3e+12", "log10_rate_constant_per_s": {"rev-vdW-DF2": [7.4, 8.4, 9.1], "r²SCAN+rVV10": [6.9, 8.0, 8.8], "optB88-vdW": [7.0, 8.1, 8.8], "RPBE": [7.0, 8.1, 8.8], "range": [0.5, 0.4, 0.3], "range_without_RPBE": [0.5, 0.4, 0.3]}}, "backward": {"rev-vdW-DF2_zero_point_change_to_the_top_eV": 0.0, "rev-vdW-DF2_prefactor_over_the_top_at_300_°C_per_s": "1.1e+13", "log10_rate_constant_per_s": {"rev-vdW-DF2": [4.0, 5.6, 6.7], "r²SCAN+rVV10": [3.1, 4.9, 6.1], "optB88-vdW": [4.2, 5.8, 6.9], "RPBE": [4.2, 5.8, 6.9], "range": [1.1, 0.9, 0.8], "range_without_RPBE": [1.1, 0.9, 0.8]}}}, "in_rev-vdW-DF2": {"apart": {"CH2OH*": "C to 2 Mo; O to 1 Mo", "CHOH*": "C to 3 Mo; H to 1 Mo; O to 1 Mo", "H*": "H to 3 Mo"}, "along_the_path": {"before": {"eV_against_the_top_on_the_structures_mesh": -0.61, "parting_C1–H3_Å": 1.13, "bonded": "C to 2 Mo; O to 1 Mo"}, "top": {"eV_against_the_top_on_the_structures_mesh": 0.0, "parting_C1–H3_Å": 1.56, "bonded": "C to 2 Mo; H to 1 Mo; O to 1 Mo"}, "after": {"eV_against_the_top_on_the_structures_mesh": -0.79, "parting_C1–H3_Å": 2.75, "bonded": "C to 3 Mo; H to 3 Mo; O to 1 Mo"}}, "at_the_top": {"bonds_to_the_slab_Å": {"C1–Mo(s)": [2.17, 2.26], "H3–Mo(s)": [1.8], "O4–Mo(s)": [2.23]}, "own_bonds_Å": {"C1–H2": 1.1, "C1–O4": 1.52, "O4–H5": 0.98}, "bader_charge_e": -0.79, "bader_charges_e": {"C1": -0.2, "H2": 0.05, "H3": -0.17, "O4": -1.04, "H5": 0.56}, "work_function_eV": {"clean": 4.84, "with_it": 4.51}, "d_band_centre_of_the_bonded_atoms_when_clean_eV": -0.21, "largest_move_of_a_slab_atom_Å": 0.09, "wavenumbers_cm-1": "1050i 136 187 325 329 467 554 646 699 754 1071 1193 1702 2949 3555", "structure_Å": "C1 0.00 0.00 1.74; H2 -0.01 0.60 2.66; H3 1.48 -0.46 1.58; O4 -0.21 -1.44 2.16; H5 -1.09 -1.48 2.59; Mo(s) -1.28 0.58 0.08; Mo(s) 1.42 0.52 0.06; Mo(s) -0.37 -2.10 0.04"}}, "run_times": ["a search for a fragment's poses with the learned potential PET-MAD (69 atoms): 102 s on 16 vCPUs (AMD EPYC).", "a search for a step's saddles with the learned potential PET-MAD (69 atoms): 437 s on 16 vCPUs (AMD EPYC).", "rev-vdW-DF2 search for a saddle and its ends in our DFT code, with the learned potential PET-MAD choosing the steps, 2 runs (69 atoms): 359 to 623 s each on 16 vCPUs (AMD EPYC).", "rev-vdW-DF2 relaxation of a slab in our DFT code (64 atoms): 29 s on 16 vCPUs (AMD EPYC).", "rev-vdW-DF2 single point on a slab in our DFT code, with a search for lower electronic states, 3 runs (64 to 69 atoms): 19 to 242 s each on 16 vCPUs (AMD EPYC).", "r²SCAN+rVV10 single point on a slab in our DFT code, with a search for lower electronic states, 2 runs (64 to 69 atoms): 115 to 123 s each on 16 vCPUs (AMD EPYC).", "optB88-vdW single point on a slab in our DFT code, with a search for lower electronic states, 2 runs (64 to 69 atoms): 37 to 40 s each on 16 vCPUs (AMD EPYC).", "RPBE single point on a slab in our DFT code, with a search for lower electronic states, 2 runs (64 to 69 atoms): 32 to 37 s each on 16 vCPUs (AMD EPYC).", "searches for saddles and their ends with a learned potential, and not DFT (69 atoms): 13 s on one shared H100.", "rev-vdW-DF2 force constants of an adsorbate by finite differences in our DFT code (69 atoms): 314 s on 16 vCPUs (AMD EPYC)."]}